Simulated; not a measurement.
{"property": "binding of a point defect to a dislocation", "host": "GaAs", "host_structure": "zinc-blende", "dislocation": "Lomer edge dislocation", "burgers_vector": "1/2⟨110⟩, 4.01 Å long", "line": "⟨110⟩", "glide_plane": "{001}", "core": "As core", "form": "5/7 ring (rings as seen along the line)", "defect": "Al in place of Ga", "series": ["Substitutes for Ga, and its vacancy, at the Lomer edge dislocation (As core) in GaAs, by defect", "Al in place of Ga at the dislocations of GaAs, by dislocation"], "definition": "The defect's energy in the perfect crystal less that at its best place found at the core, each over the same cell without it, so that a positive value means attraction. The defect is defined by the atoms added and removed, and may take any shape. The main value has the Fermi level 47% of the way up each method's own gap, which is about as near to the middle as the clean cores stay neutral in HSE06, and on each side the charge that HSE06 makes stable there, among those found. The cores' own bands keep their filling.", "cell": "A periodic cell of 560 atoms, 16.0 Å long along the line, has two straight dislocations of opposite sign. Each lies 20 Å from the nearest other, and the cell was strained to cancel its mean stress, except along the line. The two cores are chemically unlike, and can carry opposite charges, which shifts each one's electrostatic potential. One dislocation takes the defect.", "method": "Plane-wave PAW DFT in our DFT code, at 0 K, with no vibrations or spin–orbit coupling. Every run has a cutoff of 330 eV (the middle of its fade, and below the program's default for many elements), with our DFT code's larger frozen core for As, and Gaussian smearing of 0.01 eV. r²SCAN relaxed the structures, at its own lattice. The values in HSE06 and a dielectric-dependent r²SCAN hybrid (8.6% exact exchange, which is 1/ε∞ in r²SCAN) are single points on those. Each supercell's energy follows our DFT code's search for lower electronic states, magnetic ones included. The reference is a perfect supercell of 576 atoms with the same length along the line. Forces are under 0.02 eV/Å, at the k-point (¼, ¼, ¼). Charged cells have Kumagai and Oba's correction, with r²SCAN's static permittivity (a mean of 13.7), and the two cells are aligned by the potential at the atoms farthest from the cores. A charge counts only where our own test finds its carriers bound to the defect, and not spread through the cell or along a core. A carrier that only a hybrid's own relaxation would trap is missed.", "search": "At the core the learned potential PET-MAD made 56 relaxations, from unlike sites and from random leaps. At each charge of the main search another learned potential relaxed 35 starts. DFT relaxed 13 structures: the lowest of those and some sites picked for their strain or bonding, and at other charges its own lowest and some with a bond opened. The perfect crystal was searched likewise, with 3 in DFT.", "known_errors": "This kind of calculation missed its small check against measurements. In Si, r²SCAN binds neutral O 44% and neutral B 90% more strongly than measured, and neutral Au 53% more weakly, though measurements average over sites. A weaker check of sites, mostly against images of nitride alloys, passed with 9 of 10: in eight cases in GaN, AlN and diamond (four from one experiment) r²SCAN puts the solute on the observed side of the core, as its size alone would, and in GaN it picks the dislocation that gathers more Al, but not the one that gathers more Mg. Binding energies in other hosts, and the charge levels, are unchecked. In 15 repeats, a cell with 1.8 times the atoms changed r²SCAN's binding by 0.025 eV (3%) on average, and by up to 0.08 eV (20%) for a charged dopant in GaAs. In 5, a longer line changed it by 0.016 eV (1%) on average. In 29 random cases, two searches from different seeds, one twice as wide and neither with exchanges of atoms, gave main values within 0.05 eV in 25. For a vacancy and an interstitial in SiC they differed by 0.6 and 0.7 eV (19 and 66%). In 6 cases the energy at some charge differed by over 0.1 eV, so the other charges and the levels are less sure. On 67 bindings in 14 semiconductors, r²SCAN in VASP differed by 0.024 eV (2%) on average, and at most by 0.18 eV (43%), for Cu in InP. That leaves out five in which VASP ended in another spin state, and those in which it gave no value. In 58 tests of r²SCAN, PBEsol and RPBE on small cells, these settings gave forces within 0.5% of those at 600 eV with the default cores.", "doubts": ["Some of these results are doubtful; see the notes after them."], "charge": {"at_the_core": 0, "in_the_perfect_crystal": 0}, "binding_energy_eV": {"r²SCAN": 0.01, "HSE06": 0.01, "dielectric-dependent r²SCAN hybrid": 0.01}, "agreement": "At least one is within 0.03 eV of zero, so the sign is unsure. They span 0.00 eV, or 0% of their mean size.", "by_charge": {"+2": {"r²SCAN at the core": "leaves holes in a band", "r²SCAN in the perfect crystal": "leaves holes in a band"}, "0": {"r²SCAN at the core": "4 As at 2.42–2.58 Å, 0.0 μB", "r²SCAN in the perfect crystal": "4 As at 2.45 Å, 0.0 μB", "binding_eV": {"r²SCAN": 0.01, "HSE06": 0.01}}, "−2": {"r²SCAN at the core": "leaves electrons in a band", "r²SCAN in the perfect crystal": "leaves electrons in a band"}}, "charge_levels": {"about": "Transitions between the charges that count, in eV above the perfect crystal's valence edge, so with no shallow, hydrogen-like ones. HSE06 has only the charges that r²SCAN makes stable, or nearly so, in or near its gap, at the core or in the crystal. The core's are given only within the window in which the clean core stays neutral, as judged by the clean array's bands and by opening a bond to trap two carriers.", "r²SCAN": {"crystal's_gap": 0.96, "in_the_perfect_crystal": "none found", "window": [0.24, 0.37], "at_the_core": "none found", "binding_eV_with_the_Fermi_level_at_the_window's_ends": [0.01, 0.01]}, "HSE06": {"crystal's_gap": 1.36, "in_the_perfect_crystal": "none found", "window": [0.28, 0.69], "at_the_core": "none found", "binding_eV_with_the_Fermi_level_at_the_window's_ends": [0.01, 0.01]}}, "by_place": {"about": "r²SCAN's binding at each unlike place that it relaxed, with the charge 0 there and in the perfect crystal. ", "columns": ["x from the core's middle (Å)", "y", "the clean site's volume (% over the crystal's)", "nearest atoms", "binding (eV)"], "rows": [[6.8, -0.6, 2.3, "4 As at 2.42–2.58 Å", 0.01], [-4.3, -3.4, 5.5, "4 As at 2.48–2.57 Å", 0.01], [0.0, -3.3, 18.9, "4 As at 2.50–2.64 Å", 0.01], [2.7, -0.5, 7.7, "4 As at 2.45–2.61 Å", 0.0], [-5.4, 2.3, 0.1, "4 As at 2.38–2.51 Å", 0.0], [9.8, 8.0, 0.0, "4 As at 2.42–2.47 Å", 0.0, "between the dislocations"], [0.0, 5.6, -8.6, "4 As at 2.37–2.39 Å", -0.02]]}, "structures_in_r²SCAN": {"about": "Of the main states. Atoms are given in Å from the guest, with z along the line, and at the core y normal to {001}. The crystal's nearest neighbours are 2.45 Å apart. A Löwdin charge depends on its basis, and suits only a comparison of the two places.", "clean_core": {"period_ang": 4.01, "in_8.02_ang_of_line": {"rings_of_3_4_5_or_7_atoms": {"5": 4, "7": 4}, "atoms_without_their_four_usual_neighbours": {"As bonded to 1 As and 3 Ga": 4}}, "shortest_and_longest_bonds_ang": {"Ga–As": [2.36, 2.66], "As–As": [2.49, 2.49]}, "least_and_greatest_bond_angle_deg": [93, 127]}, "at_the_core": {"ang_from_the_core's_middle": 6.8, "side": "away from the extra half-plane (stretched)", "clean_site's_Voronoi_volume_percent_over_the_crystal's": 2.3, "clean_site's_neighbours": {"As": 4}, "electron's_potential_energy_at_the_clean_site_over_the_far_atoms'_eV": -0.2, "nearest_atoms": "4 As at 2.42–2.58 Å", "ang_off_its_site": 0.01, "host_atoms_that_moved_over_0.3_bonds": 0, "Lowdin_charge_e": 0.36, "moment_added_to_the_cell_muB": 0.0, "atoms": ["Al 0.00 0.00 0.00", "As -1.90 1.51 0.00", "As -0.34 -1.42 -2.00", "As -0.34 -1.42 2.00", "As 2.13 1.44 0.00", "Ga -1.40 2.90 2.00", "Ga -1.40 2.90 -2.00", "Ga 1.59 -2.90 2.00", "Ga 1.59 -2.90 -2.01", "Ga -0.01 -0.01 4.01", "Ga -0.01 -0.01 -4.01", "Ga 4.03 -0.05 0.00", "Ga -4.10 0.07 0.00", "Ga -2.49 -2.83 -2.01", "Ga -2.50 -2.83 2.01", "Ga 2.54 2.84 2.00", "Ga 2.53 2.84 -2.01"]}, "in_the_perfect_crystal": {"nearest_atoms": "4 As at 2.45 Å", "ang_off_its_site": 0.0, "host_atoms_that_moved_over_0.3_bonds": 0, "Lowdin_charge_e": 0.36, "moment_added_to_the_cell_muB": 0.0, "relaxation_volume_from_the_cell's_pressure_ang3": 0.3, "atoms": ["Al 0.00 0.00 0.00", "As 0.00 2.45 0.00", "As -2.31 -0.82 0.00", "As 1.16 -0.82 -2.00", "As 1.16 -0.82 2.00", "Ga 1.16 -3.27 -2.01", "Ga -2.32 -3.27 0.00", "Ga 3.47 0.00 -2.01", "Ga -1.16 3.28 -2.00", "Ga -1.16 3.28 2.00", "Ga 0.00 0.00 -4.01", "Ga 1.16 -3.27 2.01", "Ga 0.00 0.00 4.01", "Ga 2.31 3.28 0.00", "Ga -3.47 0.00 -2.00", "Ga -3.47 0.00 2.00", "Ga 3.47 0.00 2.01"]}}, "notes_on_the_results": {"doubts": ["The defect is hardly bound or is repelled, so the value is only that of the best place tried, 7 Å from the core's middle, and would tend to zero farther out.", "In r²SCAN the clean cell would itself take up charge at that Fermi level, so the neutral line isn't the true reference there.", "So whatever happens over about 5 Å from a core may owe more to the cell than to a lone dislocation."]}, "run_times": ["r²SCAN relaxation of the host alone in the dipole's cell, with a search for lower electronic states, in our DFT code (560 atoms): 49 s on one H200.", "a search of a defect's sites and shapes, with the learned potential PET-MAD, 2 runs (560 to 576 atoms): 117 to 199 s each on 16 vCPUs (AMD EPYC, Intel Xeon).", "r²SCAN relaxation of the defect in the dipole's cell, with a search for lower electronic states, in our DFT code, 13 runs (560 atoms): 45 to 52 s each on one H100.", "relaxations with a learned potential, and not DFT, 6 runs (560 to 576 atoms): 3 to 7 s each on one shared H100.", "HSE06 single point of the defect in the dipole's cell, with a search for lower electronic states, in our DFT code (560 atoms): 95 s on one H100.", "HSE06 single point of the host alone in the dipole's cell, with a search for lower electronic states, in our DFT code (560 atoms): 83 s on one H200.", "r²SCAN relaxation of carriers that the clean core traps, in the dipole's cell, with a search for lower electronic states, in our DFT code (560 atoms): 52 s on one H100.", "r²SCAN relaxation of carriers that the clean core traps, in the dipole's cell, with a search for lower electronic states, in our DFT code (560 atoms): 59 s on one H200.", "dielectric-dependent r²SCAN hybrid single point of the defect in the dipole's cell, with a search for lower electronic states, in our DFT code (560 atoms): 120 s on one H100.", "dielectric-dependent r²SCAN hybrid single point of the host alone in the dipole's cell, with a search for lower electronic states, in our DFT code (560 atoms): 116 s on one H200.", "r²SCAN relaxation of the host alone in the perfect supercell, with a search for lower electronic states, in our DFT code (576 atoms): 41 s on one H100.", "r²SCAN relaxation of the defect in the perfect supercell, with a search for lower electronic states, in our DFT code, 3 runs (576 atoms): 44 to 63 s each on one H100.", "HSE06 single point of the defect in the perfect supercell, with a search for lower electronic states, in our DFT code (576 atoms): 97 s on one H100.", "HSE06 single point of the host alone in the perfect supercell, with a search for lower electronic states, in our DFT code (576 atoms): 87 s on one H200.", "dielectric-dependent r²SCAN hybrid single point of the defect in the perfect supercell, with a search for lower electronic states, in our DFT code (576 atoms): 128 s on one H100.", "dielectric-dependent r²SCAN hybrid single point of the host alone in the perfect supercell, with a search for lower electronic states, in our DFT code (576 atoms): 114 s on one H200."]}